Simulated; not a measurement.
{"formula": "FeSO4", "space_group": "Cmcm", "property": "infrared spectrum", "method": {"name": "r²SCAN+U (U = 2.5 eV on Fe), from the harmonic vibrations at Γ and the Born charges, with those charges from Berry phases, and with the electronic permittivity in HSE06", "program": "dft", "known_error": "In our tests of r²SCAN on 200 measured infrared and Raman lines of 41 crystals, half of the frequencies were within 1.6% and nine in ten within 7%, soft ones worst, but no intensity was compared with a measurement; none of those tests was on a magnet."}, "notes": ["In our tests HSE06's electronic permittivity was 5% below the measured one in MnO, and 7 to 25% below PBEsol+U's in four oxides.", "By symmetry, the optical modes are 5Ag + 4B1g + 2B2g + 4B3g, seen in Raman spectra alone; 5B1u + 6B2u + 4B3u, seen in infrared spectra alone; and 3Au, seen in neither.", "Only a few kinds of bond are examined in naming a mode's motion, so it may also stretch others.", "The lines are at their harmonic, transverse frequencies. Stability away from Γ wasn't calculated. Intensities are areas, averaged over directions and for a mole of the formula as it's written. A relative one has the largest as 100, and is null where symmetry forbids the line. Brackets give the direction of the field that is absorbed. Only the main shares of the kinetic energy are given.", "The remaining notes are on the crystal's structure and ground state.", "In our tests on oxides, the gap in r²SCAN with a U missed measured ones by 0.5 eV on average, and was about as often too wide as too narrow.", "r²SCAN+U can choose the wrong magnetic order, or give one to a crystal that really has none."], "caution": "Some of these results are doubtful; see the notes after them.", "values": {"infrared_active_lines": 15, "strongest_line_cm-1": 1024, "its_intensity_km_per_mol": 1200, "total_intensity_km_per_mol": 4112, "highest_polar_longitudinal_frequency_cm-1": 1246, "lines": [{"frequency_cm-1": 131, "symmetry": "B3u (∥ a)", "relative_intensity": 2, "raman_active": false, "kinetic_energy": "O 87%", "motion": "turns SO₄ groups"}, {"frequency_cm-1": 133, "symmetry": "Au", "relative_intensity": null, "raman_active": false, "kinetic_energy": "Fe 94%"}, {"frequency_cm-1": 137, "symmetry": "B3g", "relative_intensity": null, "raman_active": true, "kinetic_energy": "O 71%, S 29%", "motion": "shifts SO₄ groups"}, {"frequency_cm-1": 141, "symmetry": "B1u (∥ c)", "relative_intensity": 2, "raman_active": false, "kinetic_energy": "Fe 53%, O 45%"}, {"frequency_cm-1": 145, "symmetry": "B1g", "relative_intensity": null, "raman_active": true, "kinetic_energy": "O 94%", "motion": "turns SO₄ groups"}, {"frequency_cm-1": 186, "symmetry": "B1u (∥ c)", "relative_intensity": 5, "raman_active": false, "kinetic_energy": "Fe 75%", "motion": "stretches Fe–O"}, {"frequency_cm-1": 196, "symmetry": "B3u (∥ a)", "relative_intensity": 19, "raman_active": false, "kinetic_energy": "Fe 50%, O 46%", "motion": "stretches Fe–O"}, {"frequency_cm-1": 201, "symmetry": "Ag", "relative_intensity": null, "raman_active": true, "kinetic_energy": "O 70%, S 30%", "motion": "shifts SO₄ groups"}, {"frequency_cm-1": 210, "symmetry": "Au", "relative_intensity": null, "raman_active": false, "kinetic_energy": "O 94%", "motion": "turns SO₄ groups"}, {"frequency_cm-1": 217, "symmetry": "B1g", "relative_intensity": null, "raman_active": true, "kinetic_energy": "O 76%, S 24%", "motion": "shifts SO₄ groups"}, {"frequency_cm-1": 237, "symmetry": "B2u (∥ b)", "relative_intensity": 6, "raman_active": false, "kinetic_energy": "Fe 91%"}, {"frequency_cm-1": 263, "symmetry": "B2g", "relative_intensity": null, "raman_active": true, "kinetic_energy": "O 100%", "motion": "turns SO₄ groups"}, {"frequency_cm-1": 300, "symmetry": "B2u (∥ b)", "relative_intensity": 12, "raman_active": false, "kinetic_energy": "Fe 67%, O 26%"}, {"frequency_cm-1": 328, "symmetry": "B3g", "relative_intensity": null, "raman_active": true, "kinetic_energy": "O 90%", "motion": "turns SO₄ groups"}, {"frequency_cm-1": 332, "symmetry": "B1u (∥ c)", "relative_intensity": 10, "raman_active": false, "kinetic_energy": "O 66%, Fe 33%", "motion": "turns SO₄ groups"}, {"frequency_cm-1": 444, "symmetry": "Ag", "relative_intensity": null, "raman_active": true, "kinetic_energy": "O 100%", "motion": "bends SO₄ groups"}, {"frequency_cm-1": 469, "symmetry": "B2u (∥ b)", "relative_intensity": 5, "raman_active": false, "kinetic_energy": "O 95%", "motion": "bends SO₄ groups"}, {"frequency_cm-1": 470, "symmetry": "Au", "relative_intensity": null, "raman_active": false, "kinetic_energy": "O 100%", "motion": "bends SO₄ groups"}, {"frequency_cm-1": 479, "symmetry": "B2g", "relative_intensity": null, "raman_active": true, "kinetic_energy": "O 100%", "motion": "bends SO₄ groups"}, {"frequency_cm-1": 587, "symmetry": "B3u (∥ a)", "relative_intensity": 4, "raman_active": false, "kinetic_energy": "O 70%, S 29%", "motion": "bends SO₄ groups"}, {"frequency_cm-1": 587, "symmetry": "Ag", "relative_intensity": null, "raman_active": true, "kinetic_energy": "O 74%, S 26%", "motion": "bends SO₄ groups"}, {"frequency_cm-1": 589, "symmetry": "B2u (∥ b)", "relative_intensity": 6, "raman_active": false, "kinetic_energy": "O 73%, S 26%", "motion": "bends SO₄ groups"}, {"frequency_cm-1": 590, "symmetry": "B1g", "relative_intensity": null, "raman_active": true, "kinetic_energy": "O 74%, S 26%", "motion": "bends SO₄ groups"}, {"frequency_cm-1": 667, "symmetry": "B1u (∥ c)", "relative_intensity": 10, "raman_active": false, "kinetic_energy": "O 74%, S 24%", "motion": "bends SO₄ groups"}, {"frequency_cm-1": 671, "symmetry": "B3g", "relative_intensity": null, "raman_active": true, "kinetic_energy": "O 82%, S 18%", "motion": "bends SO₄ groups"}, {"frequency_cm-1": 984, "symmetry": "B2u (∥ b)", "relative_intensity": 11, "raman_active": false, "kinetic_energy": "O 91%", "motion": "stretches S–O"}, {"frequency_cm-1": 987, "symmetry": "Ag", "relative_intensity": null, "raman_active": true, "kinetic_energy": "O 89%", "motion": "stretches S–O"}, {"frequency_cm-1": 1009, "symmetry": "B1g", "relative_intensity": null, "raman_active": true, "kinetic_energy": "O 56%, S 44%", "motion": "stretches S–O antisymmetrically"}, {"frequency_cm-1": 1024, "symmetry": "B3u (∥ a)", "relative_intensity": 100, "raman_active": false, "kinetic_energy": "O 54%, S 45%", "motion": "stretches S–O antisymmetrically"}, {"frequency_cm-1": 1097, "symmetry": "Ag", "relative_intensity": null, "raman_active": true, "kinetic_energy": "O 66%, S 34%", "motion": "stretches S–O antisymmetrically"}, {"frequency_cm-1": 1114, "symmetry": "B2u (∥ b)", "relative_intensity": 82, "raman_active": false, "kinetic_energy": "O 65%, S 35%", "motion": "stretches S–O antisymmetrically"}, {"frequency_cm-1": 1151, "symmetry": "B1u (∥ c)", "relative_intensity": 69, "raman_active": false, "kinetic_energy": "O 59%, S 41%", "motion": "stretches S–O antisymmetrically"}, {"frequency_cm-1": 1222, "symmetry": "B3g", "relative_intensity": null, "raman_active": true, "kinetic_energy": "O 56%, S 44%", "motion": "stretches S–O antisymmetrically"}]}, "structure": {"cell": {"a": 5.274, "b": 8.015, "c": 6.606}, "sites": [["Fe", "4a", 0, 0, 0], ["S", "4c", 0, 0.349, 0.25], ["O", "8f", 0, 0.2483, 0.0651], ["O", "8g", 0.2312, 0.4571, 0.25]], "relaxed_in": "r²SCAN+U (U = 2.5 eV on Fe)", "starting_structure": "a calculated one from the Materials Project"}, "ground_state": {"method": "r²SCAN+U", "program": "dft", "energy_above_hull_meV_per_atom": 0, "magnetic_order": "antiferromagnetic"}, "notes_on_the_results": {"notes": ["The second strongest line, at 1114 cm⁻¹, is 82% as strong as the strongest, so a small error could make them change places.", "The Born charges, as means over directions and each element's atoms, are 2.50 for Fe, 3.93 for S and −1.61 for O. A line's dipole needn't follow from the mean Born charges, since their principal values run from −2.82 to −0.92 for O."]}, "run_times": {"this_property": ["r²SCAN+U finite-difference Γ-point phonons with their ground state (24 atoms, 36 k-points, spin-polarised): 12 min on 16 vCPUs (AMD EPYC).", "r²SCAN+U single point with Berry-phase polarisation, 3 runs (24 atoms, 60 k-points, spin-polarised): 3.9 to 8.3 min each on 4 vCPUs (Intel Xeon), summing to 20 min.", "r²SCAN+U single point with Berry-phase polarisation, 11 runs (24 atoms, 60 k-points, spin-polarised): 50 s to 2.1 min each on 16 vCPUs (AMD EPYC), summing to 18 min.", "HSE06 single point (24 atoms, 12 k-points, spin-polarised): 2.4 min on 16 vCPUs (AMD EPYC).", "HSE06 DFPT permittivity and Born charges with their ground state (24 atoms, 12 k-points, spin-polarised): 9.7 min on 16 vCPUs (AMD EPYC).", "Together these used 13 vCPU-hours."]}}